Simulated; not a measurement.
{"formula": "Ag4SbTe4", "space_group": "C2/m", "property": "orbital make-up of the electronic states", "method": {"name": "r²SCAN+rVV10, with Löwdin's projections of the states", "program": "our DFT code", "known_error": "In our tests on 61 crystals, our DFT code and VASP agreed within 0.05 eV on a centre and 1 point on a share nine times in ten, but another choice of orbitals often changes a share by 10 to 60% of itself, and typically moves a centre by 0.1 eV, or by 0.3 for an early metal's d and 0.7 for a metal's p."}, "notes": ["Our DFT code projects the states on free atoms' orbitals, made orthogonal by Löwdin's method, and our own script averages over energy, so counts and shares are approximate.", "A shell's centre is the mean energy of the middle 80% of its filled states, over all its element's atoms, and its marks are the means around their 10% and 90% points. Its count includes its share of the bonds, so a formally empty shell has one too.", "Energies are from the Fermi level, and states are counted down to −12 eV, or −17 for Sb 5s, Sb 5p, Te 5s and Te 5p. A shell may have gaps between its marks, so its centre is a mean and needn't be a level. Weight in a distant band can pull a mark far out, and the centre too.", "Densities of states are of both spins, and are converged to about 5%, except beside narrow peaks and in dips. Those at the Fermi level are averaged over about 0.1 eV, so beside a steep edge they take in its tail.", "The rest of the states lies in shells that aren't named, such as most elements' outer s, or in no orbital, as between the atoms. Most metals' empty p shells aren't projected on, so their neighbours' counts and shares take in part of that weight.", "These states are calculated without spin–orbit coupling, which would split Sb 5p and Te 5p."], "structure": {"cell": {"a": 13.77, "b": 4.249, "c": 11.224, "beta": 131.72}, "sites": [["Ag", "4i", 0.1566, 0, 0.784], ["Ag", "4i", 0.3202, 0, 0.6069], ["Sb", "2a", 0, 0, 0], ["Te", "4i", 0.2856, 0, 0.3293], ["Te", "4i", 0.4203, 0, 0.1169]], "relaxed_in": "r²SCAN+rVV10", "starting_structure": "a calculated one from the Alexandria database"}, "values": {"filled_shells": {"Ag 4d": {"electrons_per_atom": 9.9, "centre_eV": -4.16, "lower_mark_eV": -5.1, "upper_mark_eV": -2.8}, "Sb 5s": {"electrons_per_atom": 1.9, "centre_eV": -8.91, "lower_mark_eV": -12.4, "upper_mark_eV": -2.5}, "Sb 5p": {"electrons_per_atom": 2.7, "centre_eV": null, "lower_mark_eV": null, "upper_mark_eV": -1.2}, "Te 5s": {"electrons_per_atom": 1.9, "centre_eV": -11.22, "lower_mark_eV": -12.1, "upper_mark_eV": -6.6}, "Te 5p": {"electrons_per_atom": 4.5, "centre_eV": -2.71, "lower_mark_eV": -5.3, "upper_mark_eV": -0.5}}, "states_at_the_fermi_level_per_eV_per_atom": 0.35, "mean_states_per_eV_per_atom_in_ranges_from_the_fermi_level": {"−1.5 to 0 eV": 0.66, "−0.3 to 0 eV": 0.64, "0 to 0.3 eV": 0.24, "0 to 1.5 eV": 0.16}, "shares_at_the_fermi_level_percent": {"Te 5p": 69, "Ag 4d": 14, "Sb 5p": 5, "Sb 5s": 4, "Te 5s": 2, "the rest": 6}, "states_at_the_fermi_level_per_eV_per_atom_of_its_element": {"Ag 4d": 0.11, "Sb 5s": 0.11, "Sb 5p": 0.15, "Te 5s": 0.013, "Te 5p": 0.54}}, "ground_state": {"method": "r²SCAN+rVV10", "program": "our DFT code", "energy_above_hull_meV_per_atom": 79, "magnetic_order": "none"}, "notes_on_the_results": {"notes": ["Part of Sb 5p lies far down, among the s bands, which pull its lower mark down to −9.1 eV, and can pull its centre too, which comes out at −3.72 eV, so neither is given as a value.", "Within 1.5 eV of the Fermi level the density of states, per eV and atom and averaged over about 0.1 eV, is highest (0.77) at −1.25 eV. Within 1.5 eV of the Fermi level it is lowest (0.047) at +0.70 eV."]}, "run_times": {"this_property": ["Our DFT code, r²SCAN+rVV10 single point with density of states (9 atoms, 9×9×9 k-mesh, 17×17×17 k-mesh for the density of states): 2.8 min on 16 vCPUs (Intel Xeon)."]}}